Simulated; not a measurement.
{"formula": "Ca2IrPd3Si4", "space_group": "P-4m2", "property": "relaxed structure and formation energy", "method": {"name": "r²SCAN", "program": "dft", "known_error": "On alloys and other crystals with few anions or none in our tests, it missed measured formation enthalpies by 0.05 eV per atom and volumes by 1.5% on average. Its competing phases and elements may have used any of our builds. Put on one zero, their energies agreed within 0.13 meV per atom in nine of ten, but about one magnetic run in fifty ended in another state."}, "notes": ["A learned potential took the relaxation's first steps, and DFT finished it. No distortion of lower symmetry was looked for, except any that an order of spins or orbitals brings, so the crystal may be unstable against one.", "The values with spin–orbit coupling rest on a further run, with no atom moved. All the others leave it out.", "The hull is built from a list of measured and predicted phases of these elements, in the same method. Most of those were relaxed by a learned potential and then loosely by DFT, which in a few left the potential's cell as it was.", "In our tests the cohesive energies of 22 transition metals missed by 0.4 eV per atom on average, and a compound carries its elements' errors in proportion.", "The states at the Fermi level are averaged over about 0.1 eV.", "A label such as Pd1 counts that element's sites, in the structure's order.", "Our list of phases has no other structure of this formula, so none was compared."], "structure": {"cell": {"a": 4.078, "c": 10.294}, "sites": [["Ca", "2g", 0, 0.5, 0.2539], ["Ir", "1a", 0, 0, 0], ["Pd", "1b", 0.5, 0.5, 0], ["Pd", "2g", 0, 0.5, 0.6327], ["Si", "1c", 0.5, 0.5, 0.5], ["Si", "1d", 0, 0, 0.5], ["Si", "2g", 0, 0.5, 0.8715]], "relaxed_in": "r²SCAN", "before_relaxation": {"source": "a calculated one from the Alexandria database", "space_group": "P-4m2", "cell": {"a": 4.105, "c": 10.357}, "sites": [["Ca", "2g", 0, 0.5, 0.2539], ["Ir", "1a", 0, 0, 0], ["Pd", "1b", 0.5, 0.5, 0], ["Pd", "2g", 0, 0.5, 0.6332], ["Si", "1c", 0.5, 0.5, 0.5], ["Si", "1d", 0, 0, 0.5], ["Si", "2g", 0, 0.5, 0.8712]]}}, "values": {"formation_energy_eV_per_atom": -0.812, "energy_above_hull_meV_per_atom": 55, "cohesive_energy_eV_per_atom": 5.04, "band_gap_eV": 0.0, "states_at_fermi_level_per_eV_per_atom": 0.35, "unenhanced_sommerfeld_coefficient_mJ_per_K2_per_mol_of_atoms": 0.84, "density_g_per_cm3": 6.83, "volume_Å3_per_atom": 17.12, "magnetic_order": "none", "formation_energy_with_spin_orbit_eV_per_atom": -0.806, "band_gap_with_spin_orbit_eV": 0.0, "states_at_fermi_level_with_spin_orbit_per_eV_per_atom": 0.36, "dimensions_of_bonding": 3, "is_polar": false, "nearest_neighbours_Å": {"Ir–Si": 2.43, "Pd–Si": 2.43, "Ca–Pd": 3.11}, "neighbours": {"Ca": "6 Pd (4 at 3.11 and 2 at 3.31 Å), 8 Si (4 at 3.16 and 4 at 3.25 Å) and 2 Ir at 3.31 Å", "Ir": "4 Si at 2.43 Å, 4 Pd at 2.88 Å and 4 Ca at 3.31 Å", "Pd1": "4 Si at 2.43 Å, 4 Ir at 2.88 Å and 4 Ca at 3.31 Å", "Pd2": "5 Si (4 at 2.45 and 1 at 2.46 Å) and 4 Ca at 3.11 Å", "Si1 and Si2": "4 Pd at 2.45 Å, 4 Si at 2.88 Å and 4 Ca at 3.25 Å [distorted cuboctahedron]", "Si3": "2 Ir at 2.43 Å, 3 Pd (2 at 2.43 and 1 at 2.46 Å) and 4 Ca at 3.16 Å"}, "shortest_distances_of_other_pairs_Å": {"Pd–Pd": 3.97}, "lowest_mixture_of_other_formulas": [{"formula": "CaPd2Si2", "space_group": "I4/mmm", "share_of_atoms": 0.75, "formation_energy_eV_per_atom": -0.815, "structure_is_from": "the Materials Project"}, {"formula": "CaIr2Si2", "space_group": "I4/mmm", "share_of_atoms": 0.25, "formation_energy_eV_per_atom": -1.022, "structure_is_by_analogy": true}], "energy_above_that_mixture_meV_per_atom": 55}, "notes_on_the_results": {"notes": ["The formation energy is relative to fcc Ca, fcc Ir, fcc Pd (ferromagnetic in r²SCAN, unlike the real metal; the moments lower that metal by about 10 meV per Pd atom) and diamond Si.", "No lower state came from starting with parallel or opposed spins."]}, "run_times": {"relaxation_and_ground_state": ["The learned potential PET-MAD, first guess at the structure, which DFT may not use (10 atoms): 15 s on 4 vCPUs (AMD EPYC).", "r²SCAN single point, 10 runs: from 12 s (10 atoms, 196 k-points, light settings) to 52 s (20 atoms, 98 k-points, spin-polarised, light settings) on 4 vCPUs (AMD EPYC), summing to 4.0 min.", "r²SCAN single point (20 atoms, 128 k-points, spin-polarised, light settings): 25 s on 16 vCPUs (AMD EPYC).", "r²SCAN relaxation, 2 runs (10 atoms): 11 s (256 k-points, 5 steps) and 16 s (576 k-points, 4 steps) on 16 vCPUs (AMD EPYC).", "r²SCAN single point with band energies (10 atoms, 256 k-points, bands at 148 k-points): 17 s on 16 vCPUs (AMD EPYC).", "r²SCAN single point with density of states (10 atoms, 147 k-points, 1,176-point k-mesh for the density of states): 20 s on 4 vCPUs (AMD EPYC).", "r²SCAN+SOC single point with density of states (10 atoms, 147 k-points, 1,176-point k-mesh for the density of states): 36 s on 16 vCPUs (AMD EPYC).", "Together these used 46 vCPU-minutes."]}}